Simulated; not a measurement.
{"title": "On CuCl₂(001), one Cu atom takes 2 acnac in exchange for the surface's halide", "sort": "ligand exchange", "process": "A model of a step in thermal atomic layer etching. Materials and reagents are varied systematically, so this pair needn't be a known or workable etch.", "surface": "CuCl₂(001). The reacting atom is one of the top Cu atoms, chosen for its low coordination. It starts with 4 Cl as neighbours, of which no Cl is terminal.", "notation": "Each energy is that of its equation's right side less the left, so it's negative where energy is released. What isn't in square brackets is a gas. acnac is 4-iminopent-2-en-2-olate.", "series": [{"series": "On chlorides, heavier halides and chlorinated surfaces, a metal atom takes 2 acnac in exchange for the surface's halide", "what_changes": "the surface", "here": "CuCl₂(001)"}, {"series": "On CuCl₂(001), one Cu atom takes 2 of an anionic ligand in exchange for the surface's halide", "what_changes": "the ligand", "here": "acnac"}, {"series": "On CuCl₂(001), one Cu atom takes one acnac after another", "what_changes": "their number", "here": 2}, {"series": "On chlorides, heavier halides and chlorinated surfaces, a metal atom takes as many acnac as its valence", "what_changes": "the surface", "here": "CuCl₂(001)"}], "method": {"slab": "The slab was cut from the crystal, at r²SCAN+rVV10's lattice, as a stoichiometric and nonpolar one whose ending the learned potential PET-MAD chose. Both its sides were relaxed in r²SCAN+rVV10 before its lowest atoms were held. Its ions start in high spin, all parallel. The searches for lower electronic states keep that order, and no Hubbard U is used. For this record DFT relaxed all but the 30 held atoms of the slab's 90 (Cu₃₀Cl₆₀), in a periodic cell of 13.04 by 13.04 Å at 101° (1.67 nm²) that is 27.5 Å high.", "dft": "Plane-wave PAW DFT in our DFT code, with a cutoff of 570 eV (around which the plane waves fade out), the Γ point alone, Gaussian smearing of 0.02 eV and a dipole correction. Each gas is one molecule in a box, at the same cutoff. Structures were converged on r²SCAN+rVV10's own forces, to 0.03 eV/Å unless a doubt says otherwise, by our optimiser, in which a learned potential only chooses the next point. Each energy is then a single point with a search for lower electronic states, magnetic ones included. The values in HSE06-D3(BJ), rev-vdW-DF2 and RPBE are such single points on r²SCAN+rVV10's structures, and not those methods' own minima or saddles. RPBE has no dispersion term, so can put a state that dispersion binds, as it does a large adsorbed molecule, far too high.", "search": "Each changed surface was searched with the potential PET-MAD-S 1.6, learned from r²SCAN without spin, with D3(BJ) added, in 144 to 672 relaxations from random starts, short hot dynamics, ligands placed anew and hops of anions. The lowest forms were then annealed and ranked again by a second learned potential, for further starts. Only forms in which every ligand is whole and bonded to the reacting atom, and no other metal atom has moved by over 1.6 Å, were counted. Those counts include a deeper search, from new starts and with more moves of anions, for the surface with 2 acnac on its Cu atom and 2 Cl fewer and the surface without its Cu atom and 2 Cl. The vacancy was also searched without the limit on moves, which gained 0.1 eV at most. Molecules' shapes and spins were searched with the learned potential OrbMol-v2. DFT relaxed the lowest one or few of each, and its own lowest is given. A lower form may exist.", "crystal": "The bulk crystal is CuCl₂ in the space group C2/m, relaxed in r²SCAN+rVV10, with a 7×7×4 mesh of k-points. It starts as a ferromagnet, and its largest moment in μB ends at 0.7 in HSE06-D3(BJ), 0.5 in RPBE, 0.5 in rev-vdW-DF2 and 0.6 in r²SCAN+rVV10."}, "known_errors": ["This sort missed our check against the temperatures at which chlorosilanes and TiCl₄ begin to etch fluoride powders, which tests only an order. Over 17 cases, the energy of an atom's whole removal from one flat face in r²SCAN+rVV10 put 28 of 38 like pairs (74%) in the measured order, where the mark was 75% and chance gives 50%. Those cases rest on seven slabs, and no other ligand or sort of surface was tested.", "A search with twice the effort and another seed led DFT to a form of one of the changed surfaces over 0.1 eV lower in 11 of 46 repeated cases (by up to 1.33 eV). Those repeats were made without any deeper search. On halides, slabs with 1.5 to 2.1 times the atoms changed 12 cases' energies by 0.076 eV on average (2.1% of their mean size), and by at most 0.22. VASP, on the same structures and where it found the same total moments, changed 26 cases' energies by 0.035 eV on average (1.3% of their mean size), and by at most 0.18. A finer k-mesh changed 24 cases' energies by 0.007 eV on average (0.2% of their mean size), and by at most 0.08.", "With two or more ligands on the atom, one search alone can miss a far lower form. ", "Molecules and crystals passed our check of the changes between like cases, against measured or tabulated enthalpies, which include the vibrations that these energies lack. r²SCAN+rVV10's mean errors, with their shares of the enthalpies' mean size, were 0.17 eV (5%) for 19 sublimations of halides, 0.10 eV (9%) for 13 gaseous dimers and adducts, 0.31 eV (33%) for 9 gas reactions that each exchange two to four F for Cl (half of it from InF₃ alone) and 0.33 eV (35%) for 4 reactions that form gaseous acetylacetonates. In the first two groups its values mostly lie above the enthalpies. On r²SCAN+rVV10's structures the four shares were 4, 8, 50 and 52% in HSE06-D3(BJ); 11, 10, 39 and 46% in rev-vdW-DF2; 43, 42, 41 and 53% in RPBE; 4, 5, 35 and 24% in ωB97M-V.", "Energies are electronic ones, extrapolated to no smearing, with no zero-point, thermal or entropy terms and no spin–orbit coupling. They hold for this slab and coverage, and the slab's size wasn't varied for this case.", "These are differences between minima. No barrier was calculated, nor any decomposition of the ligands, and each gas is the one written molecule, though some would condense or form larger ones."], "doubts": ["Some of these results are doubtful; see the notes after them."], "values": [{"quantity": "energy to take up the last ligand from its acid", "definition": "[the surface with 1 acnac on its Cu atom and 1 Cl fewer] + Hacnac → [the surface with 2 acnac on its Cu atom and 2 Cl fewer] + HCl", "eV": {"r²SCAN+rVV10": 0.01, "HSE06-D3(BJ)": 0.92, "rev-vdW-DF2": -0.07, "RPBE": 0.08}, "agreement": "The 3 methods with dispersion disagree on the sign, and span 0.99 eV."}, {"quantity": "energy for the atom to leave with its ligands", "definition": "[the surface with 2 acnac on its Cu atom and 2 Cl fewer] → [the surface without its Cu atom and 2 Cl] + Cu(acnac)₂", "eV": {"r²SCAN+rVV10": 2.03, "HSE06-D3(BJ)": 1.27, "rev-vdW-DF2": 2.23, "RPBE": 0.31}, "agreement": "The 3 methods with dispersion agree on the sign, and span 0.96 eV, or 47% of r²SCAN+rVV10's value. RPBE, without dispersion, has the same sign as r²SCAN+rVV10."}, {"quantity": "energy for the atom to leave as its plain halide", "definition": "[the starting surface] → [the surface without its Cu atom and 2 Cl] + CuCl₂", "eV": {"r²SCAN+rVV10": 3.57, "HSE06-D3(BJ)": 3.71, "rev-vdW-DF2": 2.79, "RPBE": 1.26}, "agreement": "The 3 methods with dispersion agree on the sign, and span 0.92 eV, or 26% of r²SCAN+rVV10's value. RPBE, without dispersion, has the same sign as r²SCAN+rVV10."}, {"quantity": "energy of the whole removal from this site", "definition": "[the starting surface] + 2 Hacnac → [the surface without its Cu atom and 2 Cl] + Cu(acnac)₂ + 2 HCl", "eV": {"r²SCAN+rVV10": 3.01, "HSE06-D3(BJ)": 3.25, "rev-vdW-DF2": 2.57, "RPBE": 1.41}, "agreement": "The 3 methods with dispersion agree on the sign, and span 0.68 eV, or 23% of r²SCAN+rVV10's value. RPBE, without dispersion, has the same sign as r²SCAN+rVV10."}, {"quantity": "energy of the whole removal from the bulk crystal", "definition": "[one Cu atom's share of the bulk crystal] + 2 Hacnac → Cu(acnac)₂ + 2 HCl", "eV": {"r²SCAN+rVV10": 1.45, "HSE06-D3(BJ)": 1.66, "rev-vdW-DF2": 1.34, "RPBE": 0.69}, "agreement": "The 3 methods with dispersion agree on the sign, and span 0.32 eV, or 22% of r²SCAN+rVV10's value. RPBE, without dispersion, has the same sign as r²SCAN+rVV10."}], "notes": ["In 5 of the slabs the program warned of a lower magnetic state than the order that is kept.", "In the search for the surface with 2 acnac on its Cu atom and 2 Cl fewer, the learned potential met a form 0.14 eV below its own lowest, in which the surface rebuilt itself, and which DFT didn't calculate. That form was passed over, so the state may be metastable.", "With 2 acnac, the Cu atom has moved 4.6 Å from its site, and is already partly removed.", "In RPBE and rev-vdW-DF2 a slab has next to no gap where r²SCAN+rVV10 gives it one, so those values are less sure.", "HSE06-D3(BJ)'s values are less sure, since the program warned of the surface with 1 acnac on its Cu atom and 1 Cl fewer and the surface without its Cu atom and 2 Cl (lower energy magnetic state).", "rev-vdW-DF2's values are less sure, since the program warned of the starting surface, the surface with 1 acnac on its Cu atom and 1 Cl fewer, the surface with 2 acnac on its Cu atom and 2 Cl fewer, the surface without its Cu atom and 2 Cl and CuCl₂ (lower energy magnetic state, changed order, unconfirmed state, fractionally occupied shell).", "RPBE's values are less sure, since the program warned of the starting surface, the surface with 1 acnac on its Cu atom and 1 Cl fewer, the surface with 2 acnac on its Cu atom and 2 Cl fewer, the surface without its Cu atom and 2 Cl and CuCl₂ (lower energy magnetic state, changed orbitals)."], "states": {"about": "All of these are r²SCAN+rVV10's, unless a key names another method. An atom's number is its place in the cell, and a bonded neighbour is any atom within about 1.3 times the sum of the covalent radii. Atoms' moments are Hirshfeld's. A slab's gap and edges are those of the whole thin slab at its k-points, surface states and underside included, so they aren't the material's own. Where a molecule has no bound empty level, its LUMO is a state of its box. The dipole is the whole cell's, and is positive where its positive end is on top. Numbers differ from state to state. Positions are those of the reacting atom, its ligands and their bonded neighbours, or of the atoms around a vacancy, with the vacuum along +z.", "each": [{"state": "the starting surface", "formula": "Cu₃₀Cl₆₀", "bonded_neighbours_Å": {"Cu22": "Cl46 2.28, Cl54 2.28, Cl73 2.28, Cl81 2.28"}, "bonds_that_tie_it_to_the_surface_Å": {"Cu22": [2.28, 2.28, 2.28, 2.28]}, "bader_charges_e": {"Cu22": 1.01}, "moments_muB": {"cell": 30.0, "Cu22": 0.58, "sizes on the other Cu": "0.58 to 0.58"}, "gap_eV": {"r²SCAN+rVV10": 0.87, "HSE06-D3(BJ)": 2.53}, "band_edges_from_the_vacuum_eV": {"r²SCAN+rVV10": {"highest_filled": -7.12, "lowest_empty": -6.25}, "HSE06-D3(BJ)": {"highest_filled": -7.99, "lowest_empty": -5.46}}, "dipole_e_Å": 0.0, "positions_Å": "Cu22 5.84 7.99 13.11; Cl46 7.50 8.77 11.75; Cl54 5.40 6.21 11.75; Cl73 6.27 9.77 14.47; Cl81 4.18 7.21 14.47"}, {"state": "the surface with 1 acnac on its Cu atom and 1 Cl fewer", "formula": "Cu₃₀C₅H₈NOCl₅₉", "other_starts_relaxed_by_dft_lie_higher_by_eV": [0.12, 0.33, 0.4], "bonded_neighbours_Å": {"Cu22": "N96 1.89, O90 2.00, Cl46 2.26, Cl80 2.33"}, "bonds_that_tie_it_to_the_surface_Å": {"Cu22": [2.26, 2.33]}, "ligands'_bonds_to_metal_atoms_Å": ["acnac: O90–Cu18 2.02, O90–Cu22 2.00, N96–Cu22 1.89"], "rise_from_its_starting_place_Å": 1.81, "bader_charges_e": {"Cu22": 1.09, "O90": -1.18, "N96": -1.25, "sum over the ligands": -0.41}, "moments_muB": {"cell": 30.0, "Cu22": 0.62, "sizes on the other Cu": "0.57 to 0.60"}, "gap_eV": {"r²SCAN+rVV10": 0.68, "HSE06-D3(BJ)": 2.23}, "dipole_e_Å": 1.28}, {"state": "the surface with 2 acnac on its Cu atom and 2 Cl fewer", "formula": "Cu₃₀C₁₀H₁₆N₂O₂Cl₅₈", "other_starts_relaxed_by_dft_lie_higher_by_eV": [0.0, 0.0, 0.16], "bonded_neighbours_Å": {"Cu22": "O104 1.83, O89 1.83, N95 1.84, N110 1.84"}, "bonds_that_tie_it_to_the_surface_Å": {"Cu22": "none"}, "ligands'_bonds_to_metal_atoms_Å": ["acnac: O89–Cu22 1.83, N95–Cu22 1.84", "acnac: O104–Cu22 1.83, N110–Cu22 1.84"], "rise_from_its_starting_place_Å": 4.1, "bader_charges_e": {"Cu22": 1.26, "O89": -1.1, "N95": -1.23, "O104": -1.1, "N110": -1.23, "sum over the ligands": -0.38}, "moments_muB": {"cell": 28.0, "Cu22": 0.0, "sizes on the other Cu": "0.40 to 0.59"}, "gap_eV": {"r²SCAN+rVV10": 0.1, "HSE06-D3(BJ)": 0.28}, "band_edges_from_the_vacuum_eV": {"HSE06-D3(BJ)": {"highest_filled": -4.91, "lowest_empty": -4.62}}, "dipole_e_Å": 1.43, "positions_Å": "Cu22 4.11 6.88 17.21; O89 4.65 8.63 17.24; C90 5.81 9.08 16.87; C91 5.90 10.57 16.93; C92 6.87 8.31 16.47; C93 6.84 6.90 16.49; C94 8.03 6.14 15.99; N95 5.80 6.23 16.91; H96 5.11 11.00 16.31; H97 5.72 10.91 17.95; H98 6.87 10.92 16.59; H99 7.78 8.81 16.15; H100 8.04 5.11 16.33; H101 8.00 6.13 14.90; H102 8.96 6.64 16.28; H103 5.81 5.22 16.80; O104 3.60 5.13 17.36; C105 2.40 4.68 17.54; C106 2.33 3.19 17.57; C107 1.27 5.45 17.68; C108 1.30 6.86 17.63; C109 0.01 7.61 17.77; N110 2.41 7.53 17.50; H111 2.94 2.81 18.40; H112 1.31 2.84 17.68; H113 2.75 2.79 16.64; H114 0.31 4.96 17.78; H115 -0.39 7.46 18.78; H116 0.13 8.68 17.58; H117 -0.72 7.21 17.06; H118 2.36 8.53 17.41"}, {"state": "Hacnac", "formula": "C₅H₉NO", "bonded_neighbours_Å": {"H1": "N8 1.02"}, "bader_charges_e": {"H1": 0.51, "O2": -1.21, "N8": -1.28}}, {"state": "HCl", "formula": "HCl", "bonded_neighbours_Å": {"H1": "Cl2 1.28"}, "bader_charges_e": {"H1": 0.29, "Cl2": -0.29}}, {"state": "the surface without its Cu atom and 2 Cl", "formula": "Cu₂₉Cl₅₈", "other_starts_relaxed_by_dft_lie_higher_by_eV": [0.18, 0.59], "bonded_neighbours_Å": {"Cl53": "Cu24 2.13, Cu10 2.65", "Cl45": "Cu18 2.13, Cu6 2.65", "Cu24": "Cl53 2.13, Cl84 2.23, Cl61 2.26, Cl81 2.55", "Cu18": "Cl45 2.13, Cl69 2.23, Cl39 2.26, Cl70 2.55", "Cu10": "Cl54 2.27, Cl51 2.28, Cl62 2.29, Cl59 2.32, Cl53 2.65", "Cu6": "Cl54 2.27, Cl51 2.28, Cl46 2.29, Cl43 2.32, Cl45 2.65"}, "moments_muB": {"cell": 29.0, "sizes on the other Cu": "0.57 to 0.59"}, "gap_eV": {"r²SCAN+rVV10": 0.5, "HSE06-D3(BJ)": 2.05}, "dipole_e_Å": 0.07, "positions_Å": "Cu6 9.26 7.32 13.03; Cu10 7.19 4.78 13.03; Cu18 7.91 10.75 12.78; Cu24 3.55 5.42 12.78; Cl45 7.45 8.87 11.88; Cl53 5.30 6.25 11.88"}, {"state": "Cu(acnac)₂", "formula": "CuC₁₀H₁₆N₂O₂", "bonded_neighbours_Å": {"Cu1": "N23 1.89, N8 1.89, O17 1.95, O2 1.95"}, "bader_charges_e": {"Cu1": 1.13, "O2": -1.2, "N8": -1.25, "O17": -1.2, "N23": -1.25}, "moments_muB": {"molecule": 1.0, "Cu1": 0.62}, "homo_lumo_gap_eV": {"r²SCAN+rVV10": 1.91, "HSE06-D3(BJ)": 3.97}, "positions_Å": "Cu1 9.06 11.00 9.56; O2 9.73 9.31 8.87; C3 9.40 8.14 9.29; C4 10.07 7.01 8.57; C5 8.51 7.88 10.32; C6 7.83 8.86 11.07; C7 6.89 8.39 12.15; N8 7.98 10.14 10.85; H9 9.76 6.03 8.95; H10 9.84 7.07 7.51; H11 11.16 7.11 8.67; H12 8.33 6.84 10.58; H13 7.41 7.73 12.84; H14 6.47 9.23 12.70; H15 6.08 7.82 11.71; H16 7.43 10.74 11.45; O17 8.40 12.70 10.24; C18 8.71 13.86 9.81; C19 8.04 15.00 10.53; C20 9.59 14.13 8.77; C21 10.28 13.14 8.03; C22 11.19 13.61 6.93; N23 10.15 11.86 8.27; H24 6.95 14.88 10.44; H25 8.33 15.97 10.13; H26 8.28 14.95 11.59; H27 9.77 15.16 8.51; H28 11.92 14.32 7.32; H29 11.72 12.78 6.47; H30 10.62 14.13 6.16; H31 10.69 11.26 7.66"}, {"state": "CuCl₂", "formula": "CuCl₂", "bonded_neighbours_Å": {"Cu1": "Cl2 2.03, Cl3 2.03"}, "bader_charges_e": {"Cu1": 0.87, "Cl3": -0.43}, "moments_muB": {"molecule": 1.0, "Cu1": 0.49, "Cl2": 0.26, "Cl3": 0.26}}]}, "notes_on_the_results": {"doubts": ["In the surface with 2 acnac on its Cu atom and 2 Cl fewer no anion ties that atom to the surface, and CuC₁₀H₁₆N₂O₂ is held as a cation, with a Bader charge of +0.9. So that state is an ion pair, and not an adsorbed neutral molecule.", "In the surface with 2 acnac on its Cu atom and 2 Cl fewer Cu22 has lost its one unpaired spin, so it has gained or lost an electron, which the equation doesn't show.", "In the surface with 2 acnac on its Cu atom and 2 Cl fewer the gap has closed, or nearly, so electrons have probably moved in a way that this functional and cell describe poorly."]}, "run_times": ["r²SCAN+rVV10 relaxation in our DFT code, with the learned potential PET-MAD choosing the steps, 16 runs (87 to 118 atoms): 189 to 2,291 s each on 16 vCPUs (AMD EPYC, Intel Xeon).", "r²SCAN+rVV10 single point in our DFT code, with a search for lower electronic states, 16 runs (87 to 118 atoms): 120 to 995 s each on 16 vCPUs (AMD EPYC, Intel Xeon, Intel Xeon 6975P-C, Intel Xeon Platinum 8488C).", "search for low forms with the learned potential PET-MAD and D3(BJ), 7 runs (87 to 118 atoms): 787 to 5,236 s each on 16 vCPUs (AMD EPYC, Intel Xeon).", "search for low forms with the learned potential PET-MAD and D3(BJ) (90 atoms): 885 s on 32 vCPUs (Intel Xeon).", "rev-vdW-DF2 single point in our DFT code, with a search for lower electronic states, 5 runs (87 to 118 atoms): 92 to 593 s each on 16 vCPUs (AMD EPYC).", "RPBE single point in our DFT code, with a search for lower electronic states, 5 runs (87 to 118 atoms): 75 to 221 s each on 16 vCPUs (AMD EPYC, Intel Xeon).", "HSE06-D3(BJ) single point in our DFT code, with a search for lower electronic states, 3 runs (87 to 90 atoms): 19 to 24 s each on one H200.", "anneals by molecular dynamics, and relaxations with a learned potential, and not DFT, 4 runs (87 to 118 atoms): 49 to 106 s each on one shared H100.", "HSE06-D3(BJ) single point in our DFT code, with a search for lower electronic states, 2 runs (104 to 118 atoms): 28 to 55 s each on one H100.", "search for a molecule's low forms with the learned potential OrbMol-v2, 4 runs (2 to 31 atoms): 9 to 152 s each on 8 vCPUs (AMD EPYC, Intel Xeon).", "r²SCAN+rVV10 relaxation of a molecule in our DFT code, with the learned potential OrbMol-v2 choosing the steps, 4 runs (2 to 31 atoms): 13 to 185 s each on 16 vCPUs (AMD EPYC).", "r²SCAN+rVV10 single point of a molecule in our DFT code, with a search for lower electronic states, 3 runs (2 to 16 atoms): 37 to 78 s each on 8 vCPUs (AMD EPYC).", "rev-vdW-DF2 single point of a molecule in our DFT code, with a search for lower electronic states, 3 runs (2 to 16 atoms): 21 to 66 s each on 8 vCPUs (AMD EPYC).", "RPBE single point of a molecule in our DFT code, with a search for lower electronic states, 3 runs (2 to 16 atoms): 9 to 74 s each on 8 vCPUs (AMD EPYC).", "HSE06-D3(BJ) single point of a molecule in our DFT code, with a search for lower electronic states, 2 runs (3 to 16 atoms): 17 to 19 s each on one H200.", "ωB97M-V single point of a molecule in our DFT code, with a search for lower electronic states, 2 runs (3 to 16 atoms): 19 to 20 s each on one H200.", "HSE06-D3(BJ) single point of a molecule in our DFT code, with a search for lower electronic states (2 atoms): 17 s on 8 vCPUs (AMD EPYC).", "ωB97M-V single point of a molecule in our DFT code, with a search for lower electronic states (2 atoms): 60 s on 8 vCPUs (AMD EPYC).", "r²SCAN+rVV10 single point of a molecule in our DFT code, with a search for lower electronic states (31 atoms): 167 s on 16 vCPUs (Intel Xeon).", "rev-vdW-DF2 single point of a molecule in our DFT code, with a search for lower electronic states (31 atoms): 108 s on 16 vCPUs (Intel Xeon).", "RPBE single point of a molecule in our DFT code, with a search for lower electronic states (31 atoms): 63 s on 16 vCPUs (Intel Xeon).", "HSE06-D3(BJ) single point of a molecule in our DFT code, with a search for lower electronic states (31 atoms): 16 s on one H100.", "ωB97M-V single point of a molecule in our DFT code, with a search for lower electronic states (31 atoms): 34 s on one H100.", "r²SCAN+rVV10 single point of the bulk crystal in our DFT code, with a search for lower electronic states (3 atoms): 8 s on 16 vCPUs (AMD EPYC).", "rev-vdW-DF2 single point of the bulk crystal in our DFT code, with a search for lower electronic states (3 atoms): 7 s on 16 vCPUs (AMD EPYC).", "RPBE single point of the bulk crystal in our DFT code, with a search for lower electronic states (3 atoms): 7 s on 16 vCPUs (AMD EPYC).", "HSE06-D3(BJ) single point of the bulk crystal in our DFT code, with a search for lower electronic states (3 atoms): 12 s on one H100."]}